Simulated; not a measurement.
{"formula": "Zr4NiSi", "space_group": "P4/mcc", "property": "relaxed structure and formation energy", "method": {"name": "r²SCAN", "program": "dft", "known_error": "On alloys and other crystals with few anions or none in our tests, it missed measured formation enthalpies by 0.05 eV per atom and volumes by 1.5% on average. Its competing phases and elements may have used any of our builds. Put on one zero, their energies agreed within 0.13 meV per atom in nine of ten, but about one magnetic run in fifty ended in another state."}, "notes": ["A learned potential took the relaxation's first steps, and DFT finished it. No distortion of lower symmetry was looked for, except any that an order of spins or orbitals brings, so the crystal may be unstable against one.", "The hull is built from a list of measured and predicted phases of these elements, in the same method. Most of those were relaxed by a learned potential and then loosely by DFT, which in a few left the potential's cell as it was.", "In our tests the cohesive energies of 22 transition metals missed by 0.4 eV per atom on average, and a compound carries its elements' errors in proportion.", "The states at the Fermi level are averaged over about 0.1 eV.", "The formation energy is relative to ω-Zr (lower in r²SCAN than its usual form), ferromagnetic fcc Ni and diamond Si."], "caution": "Some of these results are doubtful; see the notes after them.", "structure": {"cell": {"a": 6.571, "c": 5.274}, "sites": [["Zr", "8m", 0.1565, 0.3363, 0], ["Ni", "2a", 0, 0, 0.25], ["Si", "2c", 0.5, 0.5, 0.25]], "relaxed_in": "r²SCAN", "before_relaxation": {"source": "a calculated one from the Alexandria database", "space_group": "P4/mcc", "cell": {"a": 6.606, "c": 5.261}, "sites": [["Zr", "8m", 0.1561, 0.3372, 0], ["Ni", "2a", 0, 0, 0.25], ["Si", "2c", 0.5, 0.5, 0.25]]}}, "values": {"formation_energy_eV_per_atom": -0.525, "energy_above_hull_meV_per_atom": 40, "cohesive_energy_eV_per_atom": 5.87, "band_gap_eV": 0.0, "states_at_fermi_level_per_eV_per_atom": 0.66, "unenhanced_sommerfeld_coefficient_mJ_per_K2_per_mol_of_atoms": 1.56, "density_g_per_cm3": 6.59, "volume_Å3_per_atom": 18.98, "magnetic_order": "antiferromagnetic", "kind_of_order_is_decided_in_this_method": false, "net_moment_μB_per_formula_unit": 0.0, "dimensions_of_bonding": 3, "is_polar": false, "nearest_neighbours_Å": {"Ni–Ni": 2.64, "Si–Si": 2.64, "Zr–Ni": 2.77}, "neighbours": {"Zr": "2 Ni at 2.77 Å, 2 Si at 2.83 Å and 11 Zr at 2.98 to 3.54 Å", "Ni": "2 Ni at 2.64 Å and 8 Zr at 2.77 Å", "Si": "2 Si at 2.64 Å and 8 Zr at 2.83 Å"}, "lowest_mixture_of_other_formulas": [{"formula": "Zr2Ni", "space_group": "I4/mcm", "share_of_atoms": 0.5, "formation_energy_eV_per_atom": -0.305, "structure_is_from": "the Materials Project"}, {"formula": "Zr2Si", "space_group": "I4/mcm", "share_of_atoms": 0.5, "formation_energy_eV_per_atom": -0.827, "structure_is_from": "the Materials Project"}], "energy_above_that_mixture_meV_per_atom": 40}, "notes_on_the_results": {"notes": ["Another structure of this formula, one from Alexandria in space group I422, lies 1 meV per atom above the crystal, which counts as a tie, and has nearly the same volume.", "The magnetic order is undecided, since the lowest states are too close to rank with confidence. Only some starts reach its moments, and DFT often gives such a metal moments that the real one lacks, so this one's may not be real."]}, "run_times": {"relaxation_and_ground_state": ["The learned potential PET-OMat, first guess at the structure, which DFT may not use (12 atoms): 38 s on 4 vCPUs (AMD EPYC).", "r²SCAN single point, 9 runs (12 atoms): from 11 s (180 k-points, light settings) to 3.5 min (180 k-points, spin-polarised, light settings) on 4 vCPUs (Intel Xeon), summing to 11 min.", "r²SCAN single point, 4 runs (spin-polarised): from 13 s (12 atoms, 384 k-points) to 27 s (24 atoms, 90 k-points, light settings) on 16 vCPUs, summing to 78 s.", "r²SCAN relaxation, 2 runs (12 atoms, 160 k-points): 21 s (spin-polarised, 5 steps) and 29 s (4 steps) on 16 vCPUs (Intel Xeon).", "r²SCAN single point with band energies (24 atoms, 192 k-points, bands at 72 k-points, spin-polarised): 41 s on 16 vCPUs (AMD EPYC).", "Together these used 92 vCPU-minutes."]}}